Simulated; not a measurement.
{"formula": "ErPt3", "space_group": "Pm-3m", "property": "plasma frequency and Fermi velocity", "method": {"name": "r²SCAN", "program": "Our DFT code and BoltzTraP2 26.3.1", "known_error": "In our tests on 28 metals, its plasma frequencies missed the measured ones by 13% in the median and were mostly too high, most of all in the magnets Fe and FeSn, at 1.7 and 2.6 times the measured."}, "notes": ["BoltzTraP2 interpolated the bands from 1785 irreducible k-points. The sums over the Fermi surface are at 300 K, without spin–orbit coupling. The plasma frequency is Drude's, unscreened. All electrons are taken to have one mean free path λ, which isn't calculated. Correlations that make electrons heavier are left out.", "The remaining notes are on the crystal's structure and ground state.", "Er is calculated as trivalent, with its 4f electrons held in the core, so their moment and levels are left out. Its PAW file is pslibrary's, regenerated with an added f projector that was set by agreement with VASP.", "The ground state's values with spin–orbit coupling are our DFT code's without it, plus the changes that VASP finds in r²SCAN, since our DFT code can't add it with our PAW files that hold 4f electrons in the core."], "values": {"plasma_frequency_eV": 5.03, "rms_fermi_velocity_1e5_m_per_s": 4.66, "resistivity_times_mean_free_path_1e-16_ohm_m2": 10.6}, "structure": {"cell": {"a": 4.066}, "sites": [["Er", "1a", 0, 0, 0], ["Pt", "3c", 0, 0.5, 0.5]], "relaxed_in": "r²SCAN", "starting_structure": "a measured one from the Crystallography Open Database"}, "ground_state": {"method": "r²SCAN", "program": "our DFT code", "energy_above_hull_meV_per_atom": 0, "magnetic_order_without_4f_moments": "none"}, "run_times": {"this_property": ["Our DFT code, r²SCAN single point with band energies, 8 runs (4 atoms, 686 k-points): from 6 s (bands at 55 k-points) to 16 s (bands at 728 k-points) on 4 vCPUs, summing to 87 s.", "Our DFT code, r²SCAN single point with band energies (4 atoms, 686 k-points, bands at 1,785 k-points): 9 s on 16 vCPUs (AMD EPYC).", "BoltzTraP2, band interpolation and Boltzmann transport, 5 runs (4 atoms, 5 bands): from 10 s (55 irreducible k-points) to 56 s (1,785 irreducible k-points) on 4 vCPUs (AMD EPYC), summing to 1.8 min.", "Together these used 15 vCPU-minutes."]}}